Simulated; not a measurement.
{"series": "Guests put into the same voids of amorphous Ta₅₀N₃₂O₁₈, in which only the guest changes", "guest": "Ti", "host": "amorphous Ta₅₀N₃₂O₁₈", "what": "One extra Ti atom, put in turn into each cell's roomiest void and the roomiest that lies 4.5 Å or more from that, and the lowest way that was found out of the place in which it comes to rest. That can be the site of a host atom, which it has pushed away. These are single hops, often uphill or with neighbours moving too, and not a path across the film.", "method": "Plane-wave PAW DFT in our DFT code, in neutral cells at the host's own lattice, with a Gaussian smearing of 0.1 eV and no vibrational terms. r²SCAN relaxed the atoms to about 0.025 eV/Å, and ran climbing-image elastic bands to 0.06, at the one k-point (¼, ¼, ¼) and without the program's default test that a top has only one unstable direction. Its energies are single points with a search for lower electronic states, on a shifted 2×2×2 mesh, with a smooth cutoff centred on 540 eV, and are extrapolated to no smearing. PBEsol and RPBE have the same structures, scaled to the host's volume in that functional, with no relaxation or search of their own, so a very low barrier can come out negative. They start from r²SCAN's state, or for a foreign guest from V to Ni afresh, with a moment on it.", "search": "The learned potential PET-MAD-S 1.6 let the guest fall, up to six times, to any lower state that it found within 2 Å or behind a barrier under 0.3 eV. It then pulled it in up to 16 directions until it rested in a well 2 Å or more away, and relaxed up to six of those paths. r²SCAN ran up to four of the lowest. From r²SCAN's start, another learned potential then made bands to up to 32 points around the guest, and r²SCAN ran up to three of the lowest. Where r²SCAN met a lower start, both searches proposed again from there, for up to six rounds in all. r²SCAN's lowest band from the last start that moves the guest 1.8 Å or more is given, with any that ends in a well preferred. In 2 of the voids a like guest's result pointed to a much lower path or site, so its path, or its whole structure with this guest in its place, was tried too, with more rounds from any lower start. ", "definitions": "The solution energy is the cell's with the guest, less the host's and that of an atom of the guest's element. Where the host relaxed to a lower state once the guest was taken out, that state is the reference (host_settled_by_eV). The barrier is the path's top over its start, and the top over the element is the sum of those two. Any settling of the glass along the path counts in its top and end. An element's reference is its crystal, relaxed in each functional: hexagonal close-packed Ti. A rate is (kT/h) exp(−barrier/kT), with that prefactor assumed, for a guest that is already at the start. It ignores the hop back, and so is no rate of diffusion. Neighbours lie within 0.45 Å of the sum of the two covalent radii. Charges and volumes are Bader's, and are null where the program warned of unstable basins at or beside the guest, and for Be, whose charges proved erratic. Moments are Hirshfeld's, and in a host that is otherwise no magnet a small one on the cell alone may be an artefact. atoms_near lists those within 3.6 Å of the guest, by their x, y and z from it in Å. band is at the one k-point, and gives each image's distance of the guest from its start in Å, and its energy in eV. Of the other bands, an unfinished one was usually stopped as too high, so its top is no saddle, and one to no well ends under 0.05 eV below its top. band's_warnings are the program's own codes. estimated_change_at_a_relaxed_volume_eV comes from the pressures and the bulk modulus, and isn't included in any value.", "lab_check": "This missed its check. It rests on three loose measurements of Cu's activation energy, with a mark of 25% on average. The last probably includes the energy of solution, and our mean top over the element is 58% under it. We found no value that we could use for amorphous Ta–N, Ta–Si–N, Ti–Si–N, W–N or a carbide. In 32 scored cases in metallic glasses the same barrier was on average 53% off, and too low in all. So these single hops' barriers and rates shouldn't be taken for those of long-range diffusion. No solution energy was checked.", "known_errors": "Sites differ, so in nitrides and carbides a case's mean solution energy has a standard error of about 0.24 eV (34% of its typical size), and its mean barrier one of 0.23 eV (18%). In other hosts those are 0.16 eV (26%) and 0.18 eV (16%). A missed path leaves a barrier too high, and a missed site leaves a solution energy too high and usually its barrier too low. A settling of the glass that no run exposed counts as binding, and leaves a solution energy too low. The later rounds of the search lowered the first round's top by over 0.1 eV in 161 of 791 voids. In 5% of hops the motion across the top is chiefly the host's, so the barrier of the guest's own step may differ. In 15 cases, a search twice as hard from another seed moved 90 solution energies by a mean of 0.24 eV (31% of their mean size): 22 down and 14 up by over 0.1 eV, and at worst by 2.0. It moved 88 barriers by a mean of 0.29 eV (22% of their mean size): 22 down and 24 up by over 0.1 eV, and at worst by 2.5. It moved those 15 cases' mean barriers by a mean of 0.16 eV (12% of their mean size). Going from the one k-point to the mesh moved 1309 barriers of voids and vacancies by a mean of 0.05 eV (5% of their mean size), and a 3×3×3 mesh then moved 16 voids' barriers by a mean of 0.02 eV (1% of their mean size). VASP's r²SCAN, on the same structures, differed from 23 barriers by a mean of 0.005 eV (0.5% of their mean size). The test of a top's order left 13 voids' barriers unchanged, 12 of them in metallic glasses. Three more, in trial cells of nitrides, gave no comparison, as the repeat found a lower start. No larger cell was tried.", "the_host": {"cells": "3 periodic cells with no surface, chosen from four or five for a low energy and no strong Bragg peak, though so small a cell can be partly ordered or demixed. Learned potentials quenched them from the melt (NEP89, under 1 GPa, at about 100 and 600 K/ps; PET-MAD-S 1.6 at about 300 K/ps), with springs to keep hot anions from pairing. The learned PET-MAD-S 1.6 annealed each briefly and kept whichever of 410 or more local disturbances, swaps of unlike atoms among them, lowered it, and r²SCAN relaxed it to about zero stress. Such a glass can still settle further, and a deposited film can be more porous, less pure or crystalline.", "atoms_in_a_cell": {"N": 36, "O": 20, "Ta": 56}, "in_r²SCAN_without_spin": {"density_g_cm3": 13.16, "one_cell's_rough_bulk_modulus_GPa": 230, "states_at_the_Fermi_level_per_eV_and_atom": 0.28, "mean_Bader_charges_e": {"N": -1.71, "O": -1.29, "Ta": 1.56}}}, "over_the_voids": {"solution_energy_eV": {"count": 6, "mean": {"PBEsol": -1.9, "RPBE": -1.17}, "r²SCAN's_range": [-2.76, -0.96], "r²SCAN's_standard_error": 0.25, "methods'_agreement_beyond_0.05_eV": {"on_each_member's_sign": {"agree": 6, "disagree": 0}, "on_each_pair's_order": {"agree": 13, "disagree": 1, "too_close_to_tell": 1}}}, "barrier_eV": {"count": 5, "mean": {"r²SCAN": 0.98, "PBEsol": 0.91, "RPBE": 0.84}, "r²SCAN's_range": [0.6, 1.37], "r²SCAN's_standard_error": 0.14, "methods'_agreement_beyond_0.05_eV": {"on_each_member's_sign": {"agree": 5, "disagree": 0}, "on_each_pair's_order": {"agree": 8, "disagree": 2}}}, "top_over_the_element_eV": {"count": 5, "mean": {"r²SCAN": -0.45, "PBEsol": -0.78, "RPBE": -0.18}, "r²SCAN's_range": [-1.04, 0.41], "r²SCAN's_standard_error": 0.27, "methods'_agreement_beyond_0.05_eV": {"on_each_member's_sign": {"agree": 3, "disagree": 1, "too_close_to_tell": 1}, "on_each_pair's_order": {"agree": 7, "disagree": 1, "too_close_to_tell": 2}}}}, "voids": [{"cell": 1, "solution_energy_eV": {"r²SCAN": -0.96, "PBEsol": -1.12, "RPBE": -0.65}, "barrier_eV": {"r²SCAN": 1.37, "PBEsol": 1.17, "RPBE": 1.03}, "top_over_the_element_eV": {"r²SCAN": 0.41, "PBEsol": 0.05, "RPBE": 0.39}, "end_over_start_eV": {"r²SCAN": 1.22, "PBEsol": 1.08, "RPBE": 1.03}, "log10_of_the_hop's_rate_per_s": {"100 °C": {"r²SCAN": -5.6, "PBEsol": -2.9, "RPBE": -1.1, "spread": 4.5}, "400 °C": {"r²SCAN": 2.9, "PBEsol": 4.4, "RPBE": 5.4, "spread": 2.5}}, "in_r²SCAN": {"start's_distance_from_the_void_Å": 0.7, "at_the_start": {"neighbours": {"N": {"count": 2, "shortest_Å": 1.99, "mean_Å": 2.1}, "O": {"count": 2, "shortest_Å": 1.98, "mean_Å": 2.05}, "Ta": {"count": 10, "shortest_Å": 2.67, "mean_Å": 3.06}}, "charge_e": 1.33, "volume_Å³": 10.2, "moment_μB": 0.0, "atoms_near": "O -0.69 -0.40 1.81; N -0.38 0.17 -1.95; O 0.72 1.91 0.57; N -1.67 -1.36 -0.46; Ta -0.08 2.27 -1.41; Ta -0.21 -2.07 -1.83; Ta -2.49 0.33 -1.22; O 1.37 -2.01 1.43; Ta -0.95 -2.44 1.11; O 1.80 0.54 2.50; Ta 1.47 0.19 -2.76; O 2.01 1.85 -1.63; Ta -2.63 0.52 1.77; Ta 2.91 1.37 0.19; Ta 2.68 -1.77 -0.29; Ta 0.31 1.92 2.58; Ta 0.72 -1.25 3.24; N 0.05 -3.59 -0.18"}, "host_atoms_displaced_over_1_Å_at_the_start": {}, "rise_in_the_cell's_pressure_on_insertion_GPa": 1.77, "estimated_change_at_a_relaxed_volume_eV": {"solution_energy": -0.06, "barrier": -0.22}, "at_the_top": {"neighbours": {"N": {"count": 3, "shortest_Å": 1.88, "mean_Å": 2.07}, "Ta": {"count": 9, "shortest_Å": 2.68, "mean_Å": 3.14}}, "charge_e": 1.37, "volume_Å³": 11.1, "moment_μB": 0.2, "cell's_moment_μB": 0.7, "moment's_size_in_each_method_μB": {"r²SCAN": 0.3, "PBEsol": 0.0, "RPBE": 0.0}, "atoms_near": "N -0.07 -1.77 0.62; N -1.30 1.19 1.16; N 0.97 -0.93 -1.76; Ta 0.27 0.83 -2.53; Ta 1.66 2.16 -0.32; Ta -2.66 0.70 -0.44; N -0.06 2.61 -1.44; O 0.91 -0.53 2.82; Ta 1.34 -2.68 -0.72; N -2.95 -1.13 0.32; Ta 2.87 -0.17 -1.39; Ta -1.03 0.19 3.07; O 2.35 1.72 1.62; Ta -1.82 -2.88 0.23; Ta 0.68 -2.60 2.27; Ta -1.46 3.28 0.13"}, "moving_most_across_the_top": "Ta, 2.8 Å from the guest", "at_the_end": {"neighbours": {"N": {"count": 4, "shortest_Å": 1.92, "mean_Å": 2.24}, "Ta": {"count": 9, "shortest_Å": 2.64, "mean_Å": 3.18}}, "charge_e": 1.36, "volume_Å³": 11.8, "moment_μB": 0.2, "cell's_moment_μB": 0.4}, "jump_Å": 2.37, "neighbours_left_behind": 6, "other_atoms_that_moved_over_1_Å": ["Ta 2.5", "N 1.3"], "band": [[0.0, 0.0], [0.2, 0.41], [0.4, 0.84], [0.4, 0.55], [0.4, 0.57], [0.6, 0.88], [0.7, 0.61], [0.9, 0.64], [1.6, 1.02], [2.0, 1.35], [2.4, 1.1]], "other_bands'_tops_eV": ["2.28", "2.28", "3.13 (unfinished)", "3.72 (unfinished)", "3.79 (unfinished)"], "moved_with_spin": false, "rise_in_the_cell's_pressure_from_start_to_top_GPa": 2.08}}, {"cell": 1, "solution_energy_eV": {"r²SCAN": -1.57, "PBEsol": -1.61, "RPBE": -0.92}, "barrier_eV": {"r²SCAN": 0.81, "PBEsol": 0.53, "RPBE": 0.6}, "top_over_the_element_eV": {"r²SCAN": -0.76, "PBEsol": -1.08, "RPBE": -0.33}, "end_over_start_eV": {"r²SCAN": 0.46, "PBEsol": 0.18, "RPBE": 0.44}, "log10_of_the_hop's_rate_per_s": {"100 °C": {"r²SCAN": 2.0, "PBEsol": 5.7, "RPBE": 4.8, "spread": 3.7}, "400 °C": {"r²SCAN": 7.1, "PBEsol": 9.2, "RPBE": 8.7, "spread": 2.1}}, "in_r²SCAN": {"start's_distance_from_the_void_Å": 1.4, "at_the_start": {"neighbours": {"O": {"count": 4, "shortest_Å": 1.91, "mean_Å": 1.94}, "Ta": {"count": 9, "shortest_Å": 2.63, "mean_Å": 3.19}}, "charge_e": 1.64, "volume_Å³": 9.2, "moment_μB": 0.0, "atoms_near": "O -0.22 1.62 -0.99; O 0.70 -1.80 0.13; O 1.59 0.53 0.98; O -1.13 -0.93 -1.31; Ta -1.68 0.24 2.01; O 0.99 -0.60 -2.62; Ta -2.32 1.83 -0.69; Ta -0.64 -2.32 1.84; Ta 0.31 -2.38 -1.87; Ta -2.72 -1.58 -0.10; N -0.14 -0.54 3.16; Ta 1.89 -0.71 2.66; Ta 0.27 1.52 -3.00; O 2.12 1.44 -2.22; Ta 3.38 0.15 0.35; O 0.71 3.05 1.62"}, "host_atoms_displaced_over_1_Å_at_the_start": {}, "rise_in_the_cell's_pressure_on_insertion_GPa": 0.48, "estimated_change_at_a_relaxed_volume_eV": {"solution_energy": 0.0, "barrier": -0.02}, "at_the_top": {"neighbours": {"N": {"count": 1, "shortest_Å": 2.1, "mean_Å": 2.1}, "O": {"count": 5, "shortest_Å": 1.88, "mean_Å": 2.15}, "Ta": {"count": 7, "shortest_Å": 2.68, "mean_Å": 3.25}}, "charge_e": 1.87, "volume_Å³": 8.9, "moment_μB": 0.0, "atoms_near": "O 1.62 -0.68 -0.66; O 0.12 1.88 -0.16; N -0.55 -1.82 0.89; O -1.67 0.63 1.28; O 0.68 0.33 2.13; O -0.57 0.39 -2.45; Ta -2.41 -1.13 0.29; Ta 1.47 -2.21 0.70; O 2.66 1.69 0.43; Ta -1.40 2.81 0.92; Ta -0.24 2.46 -2.18; O 0.13 -2.89 -1.63; Ta -0.84 0.18 3.21; N -3.16 0.98 -0.74; O 1.89 2.11 -2.10"}, "moving_most_across_the_top": "the guest", "at_the_end": {"neighbours": {"N": {"count": 1, "shortest_Å": 2.09, "mean_Å": 2.09}, "O": {"count": 4, "shortest_Å": 1.84, "mean_Å": 1.94}, "Ta": {"count": 6, "shortest_Å": 2.65, "mean_Å": 3.15}}, "charge_e": 1.98, "volume_Å³": 8.1, "moment_μB": 0.0}, "jump_Å": 3.04, "neighbours_left_behind": 9, "other_atoms_that_moved_over_1_Å": [], "band": [[0.0, 0.0], [0.2, 0.14], [0.3, 0.22], [0.6, 0.31], [1.1, 0.51], [1.7, 0.34], [2.3, 0.76], [2.9, 0.17], [3.0, 0.13], [3.0, 0.14], [3.0, 0.33]], "band's_warnings": ["neb_end_point"], "other_bands'_tops_eV": ["0.89", "1.42 (unfinished)", "1.83 (unfinished)"], "moved_with_spin": false, "rise_in_the_cell's_pressure_from_start_to_top_GPa": 0.56}}, {"cell": 2, "no_barrier": "Its band didn't settle on a saddle.", "doubts": ["Some of these results are doubtful; see the notes after them."], "solution_energy_eV": {"r²SCAN": -2.76, "PBEsol": -2.99, "RPBE": -1.96}, "host_settled_by_eV": {"r²SCAN": 1.07}, "in_r²SCAN": {"start's_distance_from_the_void_Å": 1.2, "at_the_start": {"neighbours": {"O": {"count": 6, "shortest_Å": 1.8, "mean_Å": 2.0}, "Ta": {"count": 10, "shortest_Å": 2.97, "mean_Å": 3.49}}, "charge_e": 2.21, "volume_Å³": 7.3, "moment_μB": 0.0, "atoms_near": "O -1.25 1.01 0.83; O -0.59 -1.80 0.29; O 1.35 -0.11 1.39; O -0.78 0.00 -1.86; O 1.10 1.63 -0.55; O 1.85 -0.71 -1.16; Ta 2.91 0.56 0.00; Ta 0.56 -1.29 -2.79; Ta 0.16 1.86 -2.61; O -2.91 -0.97 1.52; N -1.26 2.92 -1.50; N 0.96 -2.93 -1.73; Ta -2.46 -2.52 0.42; Ta 1.88 -1.42 2.66; N 0.56 2.58 2.43"}, "host_atoms_displaced_over_1_Å_at_the_start": {"N": 1, "O": 5, "Ta": 4}, "rise_in_the_cell's_pressure_on_insertion_GPa": -0.36, "estimated_change_at_a_relaxed_volume_eV": {"solution_energy": 0.02}}, "notes_on_the_results": {"doubts": ["The host settled by 1.1 eV around this guest, so its cell is no longer quite the one that other guests met."]}}, {"cell": 2, "barrier_eV": {"r²SCAN": 0.89, "PBEsol": 0.99, "RPBE": 0.82}, "end_over_start_eV": {"r²SCAN": 0.36, "PBEsol": 0.53, "RPBE": 0.36}, "log10_of_the_hop's_rate_per_s": {"100 °C": {"r²SCAN": 0.9, "PBEsol": -0.5, "RPBE": 1.9, "spread": 2.4}, "400 °C": {"r²SCAN": 6.5, "PBEsol": 5.7, "RPBE": 7.0, "spread": 1.3}}, "in_r²SCAN": {"start's_distance_from_the_void_Å": 4.1, "at_the_start": {"neighbours": {"N": {"count": 2, "shortest_Å": 1.97, "mean_Å": 2.0}, "O": {"count": 2, "shortest_Å": 2.03, "mean_Å": 2.19}, "Ta": {"count": 9, "shortest_Å": 2.79, "mean_Å": 3.18}}, "charge_e": 1.58, "volume_Å³": 10.2, "moment_μB": 0.3, "cell's_moment_μB": 0.6, "moment's_size_in_each_method_μB": {"r²SCAN": 0.3, "PBEsol": 0.0, "RPBE": 0.0}}, "host_atoms_displaced_over_1_Å_at_the_start": {"N": 1, "O": 4, "Ta": 1}, "rise_in_the_cell's_pressure_on_insertion_GPa": 0.49, "estimated_change_at_a_relaxed_volume_eV": {"solution_energy": -0.01, "barrier": -0.03}, "at_the_top": {"neighbours": {"N": {"count": 2, "shortest_Å": 1.9, "mean_Å": 2.28}, "O": {"count": 4, "shortest_Å": 1.88, "mean_Å": 2.11}, "Ta": {"count": 5, "shortest_Å": 2.84, "mean_Å": 3.08}}, "charge_e": 2.06, "volume_Å³": 8.7, "moment_μB": 0.0, "atoms_near": "O -0.18 0.38 -1.83; O -0.83 -1.07 1.31; N -0.49 1.77 0.47; O 0.95 -1.62 -0.71; N 2.24 1.44 0.02; O -2.68 -0.01 -0.06; Ta 0.77 2.50 -1.11; Ta 0.71 -2.50 1.29; Ta 1.16 -0.90 -2.72; O 2.48 -1.27 1.37; Ta -2.57 1.98 -0.02; Ta -2.70 -0.56 1.92; O 1.87 1.66 -2.55; N -2.33 1.84 -2.04"}, "moving_most_across_the_top": "the guest", "at_the_end": {"neighbours": {"N": {"count": 1, "shortest_Å": 1.89, "mean_Å": 1.89}, "O": {"count": 4, "shortest_Å": 1.89, "mean_Å": 1.94}, "Ta": {"count": 6, "shortest_Å": 2.88, "mean_Å": 3.16}}, "charge_e": 2.12, "volume_Å³": 8.2, "moment_μB": 0.0}, "jump_Å": 2.46, "neighbours_left_behind": 8, "other_atoms_that_moved_over_1_Å": [], "band": [[0.0, 0.0], [0.1, 0.16], [0.7, 0.91], [1.2, 0.74], [1.5, 0.55], [1.9, 0.98], [2.2, 0.58], [2.5, 0.41]], "other_bands'_tops_eV": ["0.98", "0.98", "0.98", "1.71", "1.74 (unfinished)"], "moved_with_spin": false, "rise_in_the_cell's_pressure_from_start_to_top_GPa": 0.7}}, {"cell": 3, "solution_energy_eV": {"r²SCAN": -1.64, "PBEsol": -1.8, "RPBE": -1.19}, "barrier_eV": {"r²SCAN": 0.6, "PBEsol": 0.64, "RPBE": 0.53}, "top_over_the_element_eV": {"r²SCAN": -1.04, "PBEsol": -1.16, "RPBE": -0.65}, "end_over_start_eV": {"r²SCAN": 0.27, "PBEsol": 0.41, "RPBE": 0.32}, "log10_of_the_hop's_rate_per_s": {"100 °C": {"r²SCAN": 4.8, "PBEsol": 4.3, "RPBE": 5.7, "spread": 1.4}, "400 °C": {"r²SCAN": 8.6, "PBEsol": 8.4, "RPBE": 9.2, "spread": 0.8}}, "in_r²SCAN": {"start's_distance_from_the_void_Å": 2.2, "at_the_start": {"neighbours": {"N": {"count": 2, "shortest_Å": 1.98, "mean_Å": 1.99}, "O": {"count": 2, "shortest_Å": 1.76, "mean_Å": 1.86}, "Ta": {"count": 6, "shortest_Å": 2.66, "mean_Å": 3.2}}, "charge_e": 1.91, "volume_Å³": 9.0, "moment_μB": 0.0, "atoms_near": "O -0.23 -1.59 -0.72; O 1.84 0.50 0.43; N -0.93 0.05 1.74; N -1.31 1.19 -0.95; Ta 0.73 1.67 1.95; Ta -2.43 1.35 0.90; Ta -0.19 1.35 -2.71; N 0.85 3.01 0.11; O 1.33 0.03 -3.03; Ta -1.45 -2.13 -2.18; Ta -1.03 3.34 -0.49; N -1.47 -0.37 -3.25"}, "host_atoms_displaced_over_1_Å_at_the_start": {"O": 2, "Ta": 1}, "rise_in_the_cell's_pressure_on_insertion_GPa": 0.16, "estimated_change_at_a_relaxed_volume_eV": {"solution_energy": 0.0, "barrier": 0.0}, "at_the_top": {"neighbours": {"N": {"count": 2, "shortest_Å": 1.93, "mean_Å": 1.95}, "O": {"count": 2, "shortest_Å": 1.82, "mean_Å": 2.22}, "Ta": {"count": 8, "shortest_Å": 2.7, "mean_Å": 3.25}}, "charge_e": 1.78, "volume_Å³": 10.0, "moment_μB": 0.0, "atoms_near": "O 0.56 -1.33 -1.10; N -0.74 1.37 -1.14; N -0.27 0.30 1.92; O 2.52 0.69 0.25; Ta -2.00 1.57 0.92; Ta 1.32 1.75 1.69; N -2.43 -1.50 -1.29; Ta -0.73 -1.99 -2.43; Ta -1.51 -0.85 2.81; Ta 0.52 1.48 -2.93; Ta -2.53 0.38 -2.32; N 1.51 3.16 -0.11; Ta -0.39 3.43 -0.66; N -0.80 -0.23 -3.47"}, "moving_most_across_the_top": "the guest", "at_the_end": {"neighbours": {"N": {"count": 2, "shortest_Å": 1.98, "mean_Å": 2.25}, "O": {"count": 3, "shortest_Å": 1.8, "mean_Å": 2.06}, "Ta": {"count": 7, "shortest_Å": 2.83, "mean_Å": 3.16}}, "charge_e": 1.72, "volume_Å³": 10.1, "moment_μB": 0.0}, "jump_Å": 2.13, "neighbours_left_behind": 5, "other_atoms_that_moved_over_1_Å": [], "band": [[0.0, 0.0], [0.3, 0.22], [0.7, 0.64], [1.3, 0.35], [1.5, 0.13], [1.7, 0.42], [1.9, 0.39], [2.1, 0.15]], "band's_warnings": ["neb_end_point"], "other_bands'_tops_eV": ["1.30", "1.16 (unfinished)", "1.53 (unfinished)", "2.36 (unfinished)"], "moved_with_spin": false, "rise_in_the_cell's_pressure_from_start_to_top_GPa": 0.34}}, {"cell": 3, "solution_energy_eV": {"r²SCAN": -1.33, "PBEsol": -1.68, "RPBE": -0.82}, "barrier_eV": {"r²SCAN": 1.23, "PBEsol": 1.22, "RPBE": 1.2}, "top_over_the_element_eV": {"r²SCAN": -0.1, "PBEsol": -0.45, "RPBE": 0.38}, "end_over_start_eV": {"r²SCAN": 0.95, "PBEsol": 1.13, "RPBE": 0.77}, "log10_of_the_hop's_rate_per_s": {"100 °C": {"r²SCAN": -3.7, "PBEsol": -3.6, "RPBE": -3.3, "spread": 0.4}, "400 °C": {"r²SCAN": 4.0, "PBEsol": 4.0, "RPBE": 4.2, "spread": 0.2}}, "in_r²SCAN": {"start's_distance_from_the_void_Å": 2.9, "at_the_start": {"neighbours": {"N": {"count": 3, "shortest_Å": 1.97, "mean_Å": 2.08}, "O": {"count": 2, "shortest_Å": 2.08, "mean_Å": 2.1}, "Ta": {"count": 8, "shortest_Å": 2.75, "mean_Å": 3.22}}, "charge_e": 1.78, "volume_Å³": 9.5, "moment_μB": 0.0}, "host_atoms_displaced_over_1_Å_at_the_start": {}, "rise_in_the_cell's_pressure_on_insertion_GPa": -0.05, "estimated_change_at_a_relaxed_volume_eV": {"solution_energy": 0.0, "barrier": 0.0}, "at_the_top": {"neighbours": {"N": {"count": 3, "shortest_Å": 1.98, "mean_Å": 2.13}, "O": {"count": 3, "shortest_Å": 1.99, "mean_Å": 2.33}, "Ta": {"count": 7, "shortest_Å": 2.65, "mean_Å": 3.12}}, "charge_e": 1.75, "volume_Å³": 9.4, "moment_μB": 0.0, "atoms_near": "N -0.84 1.43 -1.08; O 1.30 -1.10 1.03; N -0.70 0.72 1.84; N -1.66 -1.58 0.33; O 1.81 -0.75 -1.42; O 2.16 1.38 -0.33; Ta -0.44 -1.52 2.12; Ta -2.24 1.62 0.55; Ta 0.54 2.92 -0.61; Ta 3.09 -0.55 0.09; N -1.57 -0.49 -2.69; Ta -0.17 1.00 -3.02; Ta 0.12 2.68 2.26; Ta -2.73 -1.64 -1.56"}, "moving_most_across_the_top": "the guest", "at_the_end": {"neighbours": {"N": {"count": 1, "shortest_Å": 1.97, "mean_Å": 1.97}, "O": {"count": 3, "shortest_Å": 1.94, "mean_Å": 2.05}, "Ta": {"count": 8, "shortest_Å": 2.65, "mean_Å": 2.95}}, "charge_e": 1.49, "volume_Å³": 9.2, "moment_μB": 0.0}, "jump_Å": 2.95, "neighbours_left_behind": 8, "other_atoms_that_moved_over_1_Å": [], "band": [[0.0, 0.0], [0.1, 0.05], [0.2, 0.24], [0.6, 0.87], [1.2, 1.2], [1.6, 0.9], [1.9, 0.8], [2.2, 1.04], [2.7, 1.07], [3.0, 0.98]], "band's_warnings": ["neb_end_point"], "other_bands'_tops_eV": ["1.20", "1.30", "1.55 (to no well)", "1.35 (unfinished)", "1.90 (unfinished)"], "moved_with_spin": false, "rise_in_the_cell's_pressure_from_start_to_top_GPa": 0.18}}], "run_times": ["a search for paths on the learned potential PET-MAD-S 1.6 (113 atoms): 3,290 s on 16 vCPUs (Intel Xeon).", "r²SCAN relaxations and elastic bands in our DFT code, for a guest in a void, 7 runs (113 atoms): 1,098 to 7,448 s each on 16 vCPUs (AMD EPYC, Intel Xeon).", "searches for saddles and their ends with a learned potential, and not DFT, 10 runs (113 atoms): 53 to 161 s each on one shared H100.", "r²SCAN relaxations and elastic bands in our DFT code, for a guest in a void, 15 runs (113 atoms): 49 to 177 s each on one H100.", "searches for lower electronic states, and single points in r²SCAN, PBEsol and RPBE, in our DFT code, 8 runs (112 to 113 atoms): 52 to 198 s each on one H100.", "a search for paths on the learned potential PET-MAD-S 1.6, 4 runs (113 atoms): 1,173 to 3,697 s each on 4 vCPUs (AMD EPYC, AMD EPYC 9755).", "r²SCAN relaxation of an element's crystal in our DFT code (2 atoms): 15 s on 8 vCPUs (AMD EPYC).", "PBEsol relaxation of an element's crystal in our DFT code (2 atoms): 12 s on 8 vCPUs (AMD EPYC).", "RPBE relaxation of an element's crystal in our DFT code (2 atoms): 12 s on 8 vCPUs (AMD EPYC).", "searches for lower electronic states, and single points in r²SCAN, PBEsol and RPBE, in our DFT code, 2 runs (112 atoms): 53 to 59 s each on one H200."]}